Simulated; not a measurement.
{"formula": "NaLi3MnN3", "space_group": "R-3", "property": "band gap", "method": {"name": "HSE06, without phonons or spin–orbit coupling", "program": "dft", "known_error": "In our tests HSE06 and r²SCAN disagreed on which magnets are half-metals, as on Co₂MnSi and Co₂FeSi, and we have no test of one spin's gap against measurement."}, "notes": ["HSE06 exaggerates a metal's splitting of the spins, and can make a half-metal of one that really has no such gap, or no moments.", "The calculation keeps the crystal's symmetry, so it could miss a gap that needs orbitals or charges to order, or atoms to pair.", "The remaining notes are on the crystal's structure and ground state.", "One of its competing phases is an azide, and r²SCAN makes azides too stable beside N₂. So an azide can seem stable though the real one would release energy by giving off N₂.", "r²SCAN can give a metal moments that are too large, or that the real one lacks, and can choose the wrong order."], "caution": "The crystal's structure or ground state is in some doubt; see the notes after the results.", "structure": {"cell": {"a": 5.706, "c": 18.399}, "sites": [["Na", "6c", 0, 0, 0.1618], ["Li", "18f", 0.0219, 0.3982, 0.3751], ["Mn", "6c", 0, 0, 0.4346], ["N", "18f", 0.0103, 0.2886, 0.5913]], "relaxed_in": "r²SCAN", "starting_structure": "a calculated one, made by putting other elements into a structure from the Materials Project or the Crystallography Open Database and relaxing it with the learned potential PET-OMat"}, "values": {"band_gap_eV": 0.0, "gap_of_one_spin_eV": 3.71, "sizes_of_the_largest_moments_within_atomic_spheres_μB": {"Mn": 1.09}}, "ground_state": {"method": "r²SCAN", "program": "dft", "energy_above_hull_meV_per_atom": 35, "band_gap_eV": 0.0, "magnetic_order": "ferromagnetic"}, "notes_on_the_results": {"notes": ["The bands touch, cross or nearly do, so any gap is under 0.05 eV.", "The band edges aren't followed once the gap has closed, so how far the bands overlap or have crossed is unknown.", "It is a half-metal in HSE06: the minority spin has a gap of 3.71 eV, with the Fermi level about 1.8 eV above the gap's lower edge.", "In r²SCAN it is a half-metal too.", "The remaining notes are on the crystal's structure and ground state.", "Without a U, r²SCAN may turn an insulating nitride with moments into a metal: in our tests HSE06 opened a gap of over 0.3 eV in 12 of 40 such metals."]}, "run_times": {"this_property": ["HSE06 single point with band energies, 2 runs (16 atoms, 98 k-points, bands at 11 k-points, spin-polarised): 66 to 72 s each on 16 vCPUs (AMD EPYC).", "PBEsol+U single point, 4 runs (16 atoms, 16 k-points, spin-polarised): 3 to 21 s each on 4 vCPUs (AMD EPYC), summing to 38 s.", "PBEsol+U search for the lowest filling of the orbitals (16 atoms, 16 k-points, spin-polarised, light settings): 52 s on 4 vCPUs (AMD EPYC).", "Together these used 43 vCPU-minutes."]}}